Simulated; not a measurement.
{"material": "amorphous Zr₀.₈Si₀.₂O₂ on monolayer WS₂", "family": "amorphous insulators on monolayer channels", "design": {"channel": "WS2", "host": "Zr", "guest": "Si", "share": 0.2, "nitrogen": 0}, "what": "one periodic stack of amorphous Zr₀.₈Si₀.₂O₂ and monolayer WS₂, with two interfaces", "formula": "W12Zr32H8O84S24Si8", "method": "A stack is periodic, with one perfect trigonal prismatic sheet of 12 formula units between the two faces of a film of the insulator. The film was melted and quenched alone by the learned potential PET-MAD, with every mass set to 25 u, and four hydrogens on each face, which extra anions balance (two H₂O in an oxide). Restraints kept it within 21 Å, the anions apart, and each hydrogen on an anion near its face. That potential, with D3's dispersion, laid the sheet on the film and set the stack's height. Then r²SCAN+rVV10 relaxed its atoms for up to about eight steps at Γ, and r²SCAN at one other k-point lined up the sheet and the film's middle by the potentials at their atoms. The insulator's edges are medians over 6 cells of the glass alone, which PET-MAD quenched and r²SCAN relaxed. They are from PBE0 with 1/ε∞ of exact exchange, in one snapshot of PET-MAD's zero-point and 300 K vibrations. The sheet is cut from the 2H crystal, as r²SCAN+rVV10 relaxes that. Its edges are the free sheet's in HSE06, each moved as spin–orbit coupling moves r²SCAN's. The code is our DFT code, but for the crystal, the spin–orbit shifts and the glass's ε∞, which are VASP's.", "check_against_measurements": {"summary": "This method failed its check, against 20 barriers for holes by photoemission on MoS₂ and WS₂ of one or more layers. A change of insulator was 1.31 eV off (root mean square), where 0.5 was allowed and predicting no change gives 1.28. The values were 1.0 eV off, and the worst, one each of TiO₂ and ZnO, 2.5 eV. Three changes of channel on silica were 0.95 eV off, against 0.57. Six conduction edges by internal photoemission were from 0.4 eV too low to 1.4 eV too high. These figures are from before hydrogen was tethered to the anions in the melt. The channel's gap, which the barrier for electrons subtracts, is unchecked, as are the density, the permittivity and the bonds.", "properties": {}}, "caveats": ["The barriers rest on the dipoles of the film's faces, which the potential and the assumed amount of hydrogen set, and the standard errors leave that out. The potential feels no long-range field, and nothing keeps a film unpolarised. So a stack's barriers are for the film's middle, between faces whose own can differ by 2 eV. An insulator that is grown on a sheet may meet it quite differently, and its screening of the sheet's gap isn't included.", "A stack has a gap if r²SCAN gives it over 0.3 eV at its one k-point. The others are averaged in, and the mean is unsound if they are the majority.", "By our own rule, a cell is partly crystallised if its cations' strongest Bragg peak is over half a perfect crystal's. Glassy ones have 0.15 to 0.4 of it, and some lie between.", "The hybrid's gaps of these glasses can miss those of real films by about 2 eV either way. Silica's is 9.9 eV against a measured 8.9 (Afanas'ev and Stesmans, 2000).", "The quick quench leaves defects in some films, such as molecules of water, or silicon with under four anions."], "against_photoemission": "This very pair wasn't compared. In the check's ZrO₂ on monolayer WS₂, the barrier for holes is 0.57 eV below one group's measured value. This design may miss by another amount.", "this_stack": {"electron_barrier_ev": 1.742, "hole_barrier_ev": 2.269, "r2scan_gap_at_one_k_point_ev": 2.473}, "mean_of_all_stacks": {"electron_barrier_ev": 1.439, "hole_barrier_ev": 2.573, "percent_with_a_gap": 100.0}, "partly_crystallised": false, "strongest_bragg_peak_of_the_cations": 0.203, "closest_pair_across_without_hydrogen": {"atoms": "S–O", "angstrom": 2.95}, "hydrogens_on_no_anion": 0, "quench_ps": 14.1, "structure_from_learned_potential": {"lattice_angstrom": [[10.97, 0.0, 0.0], [-5.485, 9.5, 0.0], [0.0, 0.0, 25.954]], "sites_fractional": [["W", 0.1668, 0.6623, 0.0602], ["S", 0.8335, 0.328, 0.9995], ["S", 0.8322, 0.3291, 0.1202], ["W", 0.3335, 0.9949, 0.0596], ["S", 0.0009, 0.662, 0.9999], ["S", 0.999, 0.6622, 0.119], ["W", 0.1663, 0.1611, 0.0599], ["S", 0.8325, 0.8274, 0.9995], ["S", 0.8331, 0.8272, 0.1199], ["W", 0.3338, 0.4939, 0.0606], ["S", 0.9995, 0.1613, 0.9997], ["S", 0.9995, 0.1605, 0.1204], ["W", 0.4998, 0.8276, 0.0602], ["S", 0.1662, 0.4941, 0.0016], ["S", 0.1661, 0.4948, 0.1201], ["W", 0.4992, 0.3273, 0.0593], ["S", 0.1667, 0.9947, 0.9993], ["S", 0.1664, 0.9942, 0.1199], ["W", 0.6661, 0.6605, 0.0599], ["S", 0.3325, 0.3281, 0.9996], ["S", 0.3333, 0.327, 0.1203], ["W", 0.8332, 0.9945, 0.0599], ["S", 0.4992, 0.6602, 0.0005], ["S", 0.5006, 0.6617, 0.1204], ["W", 0.6666, 0.1615, 0.0597], ["S", 0.3334, 0.8273, 0.9999], ["S", 0.3332, 0.8286, 0.1202], ["W", 0.8325, 0.4941, 0.0594], ["S", 0.5002, 0.161, 0.9992], ["S", 0.5, 0.1617, 0.1198], ["W", 1.0, 0.8288, 0.0595], ["S", 0.6667, 0.4948, 0.9991], ["S", 0.6655, 0.4937, 0.1193], ["W", 0.9979, 0.3264, 0.0604], ["S", 0.6661, 0.9939, 0.9997], ["S", 0.6666, 0.9949, 0.1201], ["Zr", 0.449, 0.6117, 0.3059], ["O", 0.03, 0.5402, 0.6793], ["O", 0.007, 0.7026, 0.6199], ["O", 0.02, 0.3746, 0.286], ["O", 0.6429, 0.6589, 0.2777], ["O", 0.2159, 0.6324, 0.4758], ["O", 0.5818, 0.8173, 0.3328], ["O", 0.9561, 0.907, 0.6863], ["O", 0.431, 0.839, 0.5418], ["O", 0.9105, 0.1663, 0.4793], ["O", 0.5745, 0.5836, 0.5412], ["O", 0.8924, 0.531, 0.8941], ["O", 0.7823, 0.6615, 0.3591], ["O", 0.5005, 0.179, 0.7148], ["O", 0.9367, 0.4687, 0.4663], ["Zr", 0.5648, 0.253, 0.7828], ["O", 0.0934, 0.7369, 0.4182], ["O", 0.0583, 0.1073, 0.8078], ["Si", 0.1118, 0.709, 0.6651], ["O", 0.6809, 0.1261, 0.7661], ["Zr", 0.3031, 0.6797, 0.8364], ["O", 0.3231, 0.4718, 0.5902], ["Zr", 0.7689, 0.1523, 0.6937], ["O", 0.1667, 0.119, 0.7226], ["Si", 0.3995, 0.2952, 0.3005], ["Zr", 0.896, 0.759, 0.5608], ["Zr", 0.1314, 0.0056, 0.3156], ["O", 0.3861, 0.5123, 0.3778], ["O", 0.624, 0.0649, 0.4429], ["Zr", 0.1462, 0.3657, 0.3535], ["Zr", 0.6378, 0.451, 0.5089], ["Zr", 0.5819, 0.8618, 0.7634], ["O", 0.473, 0.106, 0.8361], ["O", 0.1026, 0.9845, 0.3936], ["O", 0.9914, 0.9539, 0.5893], ["Zr", 0.0533, 0.5816, 0.5247], ["O", 0.214, 0.9673, 0.8002], ["O", 0.175, 0.8495, 0.3045], ["Si", 0.7801, 0.5587, 0.7668], ["Si", 0.2069, 0.2087, 0.7763], ["O", 0.4668, 0.4098, 0.6809], ["Zr", 0.7769, 0.8269, 0.3313], ["O", 0.8251, 0.5737, 0.2188], ["O", 0.589, 0.9457, 0.6834], ["O", 0.7874, 0.5555, 0.705], ["O", 0.209, 0.2997, 0.4228], ["Zr", 0.4428, 0.4996, 0.7486], ["O", 0.1266, 0.8026, 0.7142], ["O", 0.5645, 0.7593, 0.6124], ["Si", 0.3406, 0.9516, 0.8238], ["O", 0.2661, 0.7626, 0.6416], ["O", 0.799, 0.4259, 0.7894], ["O", 0.7915, 0.8448, 0.5246], ["O", 0.8523, 0.0608, 0.6358], ["O", 0.9218, 0.5535, 0.32], ["O", 0.8052, 0.9569, 0.3922], ["Zr", 0.0035, 0.1068, 0.4199], ["O", 0.1553, 0.5677, 0.3719], ["Zr", 0.8153, 0.5, 0.6364], ["O", 0.7809, 0.6037, 0.4655], ["Zr", 0.4586, 0.876, 0.6199], ["Zr", 0.9598, 0.4529, 0.8411], ["Zr", 0.8064, 0.2651, 0.443], ["O", 0.1173, 0.3215, 0.6571], ["Zr", 0.1324, 0.6595, 0.2996], ["O", 0.7958, 0.9791, 0.7359], ["O", 0.3357, 0.3996, 0.2872], ["O", 0.5927, 0.3987, 0.5978], ["O", 0.9451, 0.2624, 0.7399], ["O", 0.6982, 0.9311, 0.8283], ["Zr", 0.5155, 0.5444, 0.6197], ["O", 0.8925, 0.2573, 0.8544], ["O", 0.3615, 0.8168, 0.3998], ["Si", 0.3787, 0.3746, 0.4096], ["O", 0.3501, 0.0315, 0.4855], ["O", 0.2984, 0.1441, 0.2758], ["O", 0.7502, 0.3683, 0.3939], ["Zr", 0.1312, 0.4531, 0.7197], ["Zr", 0.1546, 0.9318, 0.4636], ["O", 0.0881, 0.2208, 0.5718], ["Zr", 0.7426, 0.5401, 0.2864], ["O", 0.0772, 0.4598, 0.5755], ["O", 0.0838, 0.1674, 0.3381], ["Si", 0.1556, 0.3773, 0.5966], ["O", 0.3742, 0.2725, 0.7887], ["O", 0.479, 0.3946, 0.4566], ["O", 0.3071, 0.6468, 0.2797], ["O", 0.2224, 0.3653, 0.7693], ["O", 0.9386, 0.9093, 0.2859], ["Zr", 0.5814, 0.7756, 0.5276], ["O", 0.8892, 0.7147, 0.7877], ["O", 0.5519, 0.7498, 0.4528], ["Zr", 0.8741, 0.5705, 0.4051], ["Zr", 0.8983, 0.0573, 0.5445], ["O", 0.4536, 0.6573, 0.8002], ["O", 0.2793, 0.8345, 0.8695], ["O", 0.158, 0.5218, 0.8843], ["Si", 0.2137, 0.686, 0.4184], ["O", 0.662, 0.2706, 0.5046], ["O", 0.3324, 0.5659, 0.7027], ["O", 0.276, 0.1445, 0.6256], ["O", 0.9614, 0.2762, 0.3904], ["O", 0.0689, 0.7796, 0.5196], ["O", 0.6119, 0.7112, 0.7183], ["O", 0.0441, 0.0243, 0.4857], ["O", 0.1273, 0.5612, 0.7897], ["O", 0.4931, 0.0732, 0.5982], ["O", 0.4914, 0.7815, 0.8922], ["O", 0.842, 0.538, 0.5552], ["O", 0.5618, 0.3628, 0.2831], ["Zr", 0.0458, 0.8944, 0.7547], ["O", 0.614, 0.4853, 0.7823], ["Zr", 0.7563, 0.8514, 0.6676], ["O", 0.7473, 0.2969, 0.6529], ["Zr", 0.4714, 0.2243, 0.6438], ["O", 0.0701, 0.5822, 0.2254], ["Zr", 0.5288, 0.06, 0.5178], ["Zr", 0.0865, 0.1045, 0.6472], ["O", 0.3953, 0.2803, 0.364], ["O", 0.7513, 0.6788, 0.6237], ["O", 0.3972, 0.8646, 0.7859], ["O", 0.6883, 0.0047, 0.5436], ["Zr", 0.569, 0.8865, 0.4045], ["Zr", 0.8664, 0.111, 0.8031], ["H", 0.9349, 0.3704, 0.2992], ["H", 0.0411, 0.4294, 0.2531], ["H", 0.1455, 0.6101, 0.2009], ["H", 0.917, 0.5825, 0.2118], ["H", 0.4826, 0.847, 0.9146], ["H", 0.5814, 0.8383, 0.8721], ["H", 0.9108, 0.6246, 0.9009], ["H", 0.1584, 0.5119, 0.9215]]}, "structure_after_r2scan": {"lattice_angstrom": [[10.97, 0.0, 0.0], [-5.485, 9.5, 0.0], [0.0, 0.0, 25.954]], "sites_fractional": [["W", 0.1626, 0.6637, 0.0638], ["S", 0.8286, 0.3289, 0.0033], ["S", 0.8281, 0.3299, 0.1246], ["W", 0.3289, 0.996, 0.0638], ["S", 0.9961, 0.6639, 0.0034], ["S", 0.9956, 0.6639, 0.1233], ["W", 0.1621, 0.1628, 0.064], ["S", 0.8285, 0.8294, 0.0032], ["S", 0.8288, 0.8289, 0.1244], ["W", 0.3299, 0.4955, 0.0642], ["S", 0.9951, 0.1625, 0.0035], ["S", 0.9951, 0.162, 0.1246], ["W", 0.4955, 0.8289, 0.0642], ["S", 0.1619, 0.4952, 0.0047], ["S", 0.1625, 0.4957, 0.1241], ["W", 0.4952, 0.329, 0.0633], ["S", 0.1626, 0.9968, 0.0032], ["S", 0.1623, 0.9961, 0.1244], ["W", 0.6622, 0.6623, 0.0638], ["S", 0.3283, 0.3292, 0.0032], ["S", 0.3295, 0.3287, 0.1245], ["W", 0.8287, 0.9956, 0.064], ["S", 0.4953, 0.6618, 0.0038], ["S", 0.4961, 0.6623, 0.1248], ["W", 0.6621, 0.1628, 0.0639], ["S", 0.3296, 0.8295, 0.0033], ["S", 0.3289, 0.8296, 0.1245], ["W", 0.8285, 0.4959, 0.0635], ["S", 0.4956, 0.1621, 0.0031], ["S", 0.4953, 0.163, 0.1242], ["W", 0.9956, 0.8304, 0.0636], ["S", 0.6623, 0.4961, 0.0028], ["S", 0.6608, 0.4948, 0.1237], ["W", 0.9939, 0.328, 0.0642], ["S", 0.662, 0.9957, 0.0035], ["S", 0.6623, 0.9961, 0.1244], ["Zr", 0.4511, 0.6098, 0.306], ["O", 0.034, 0.5357, 0.6782], ["O", 0.0097, 0.6891, 0.6138], ["O", 0.0162, 0.3767, 0.2852], ["O", 0.6471, 0.6609, 0.2774], ["O", 0.2132, 0.6413, 0.4791], ["O", 0.5798, 0.818, 0.3311], ["O", 0.9599, 0.909, 0.6849], ["O", 0.4326, 0.8409, 0.5402], ["O", 0.9095, 0.1712, 0.478], ["O", 0.5865, 0.5928, 0.5418], ["O", 0.8996, 0.5265, 0.8943], ["O", 0.7796, 0.6669, 0.3612], ["O", 0.502, 0.1759, 0.7132], ["O", 0.9367, 0.473, 0.4675], ["Zr", 0.5734, 0.2494, 0.7809], ["O", 0.0928, 0.7412, 0.4178], ["O", 0.0604, 0.0994, 0.8029], ["Si", 0.1135, 0.7018, 0.6612], ["O", 0.6882, 0.1315, 0.7647], ["Zr", 0.3106, 0.6772, 0.8355], ["O", 0.3275, 0.4709, 0.5872], ["Zr", 0.7697, 0.1523, 0.6909], ["O", 0.176, 0.1204, 0.7186], ["Si", 0.3983, 0.2947, 0.3012], ["Zr", 0.8784, 0.7508, 0.5555], ["Zr", 0.1327, 0.0094, 0.3153], ["O", 0.3928, 0.515, 0.3773], ["O", 0.624, 0.0697, 0.4413], ["Zr", 0.1439, 0.3693, 0.3506], ["Zr", 0.6309, 0.4457, 0.509], ["Zr", 0.5841, 0.8547, 0.7594], ["O", 0.4778, 0.1022, 0.834], ["O", 0.0974, 0.9863, 0.3933], ["O", 0.9726, 0.9433, 0.5888], ["Zr", 0.0498, 0.5857, 0.528], ["O", 0.2214, 0.965, 0.796], ["O", 0.1865, 0.8598, 0.3067], ["Si", 0.7875, 0.558, 0.7658], ["Si", 0.2118, 0.2049, 0.7733], ["O", 0.4706, 0.4067, 0.6794], ["Zr", 0.778, 0.8309, 0.3304], ["O", 0.8206, 0.5546, 0.2209], ["O", 0.5869, 0.9461, 0.6823], ["O", 0.796, 0.5557, 0.704], ["O", 0.2048, 0.3053, 0.4217], ["Zr", 0.4465, 0.4929, 0.748], ["O", 0.1274, 0.8003, 0.7086], ["O", 0.569, 0.7633, 0.6102], ["Si", 0.346, 0.9483, 0.8208], ["O", 0.2677, 0.7539, 0.6377], ["O", 0.8085, 0.4278, 0.7889], ["O", 0.7907, 0.85, 0.5178], ["O", 0.8523, 0.0648, 0.6343], ["O", 0.9267, 0.5682, 0.323], ["O", 0.8031, 0.9618, 0.3904], ["Zr", 0.0011, 0.1113, 0.4183], ["O", 0.1517, 0.5661, 0.376], ["Zr", 0.813, 0.4984, 0.6345], ["O", 0.7761, 0.6059, 0.4674], ["Zr", 0.461, 0.8775, 0.6182], ["Zr", 0.968, 0.4515, 0.8406], ["Zr", 0.8075, 0.2712, 0.4423], ["O", 0.1242, 0.3196, 0.6549], ["Zr", 0.1349, 0.6672, 0.3052], ["O", 0.7945, 0.9766, 0.7323], ["O", 0.3346, 0.3987, 0.2874], ["O", 0.5877, 0.3965, 0.5957], ["O", 0.949, 0.2583, 0.7361], ["O", 0.7, 0.9272, 0.8244], ["Zr", 0.5163, 0.5474, 0.6205], ["O", 0.9025, 0.2551, 0.8514], ["O", 0.3582, 0.8175, 0.3998], ["Si", 0.3738, 0.374, 0.4095], ["O", 0.3484, 0.0324, 0.4851], ["O", 0.2995, 0.1456, 0.2748], ["O", 0.7512, 0.3763, 0.3935], ["Zr", 0.1357, 0.4495, 0.7183], ["Zr", 0.1522, 0.9368, 0.4633], ["O", 0.0906, 0.2184, 0.5699], ["Zr", 0.7432, 0.5415, 0.2882], ["O", 0.0787, 0.4571, 0.5744], ["O", 0.0817, 0.1698, 0.337], ["Si", 0.1593, 0.3758, 0.5944], ["O", 0.3793, 0.271, 0.7866], ["O", 0.4719, 0.3916, 0.4573], ["O", 0.2958, 0.6314, 0.2856], ["O", 0.2262, 0.3617, 0.7679], ["O", 0.9413, 0.9057, 0.2854], ["Zr", 0.5812, 0.7772, 0.525], ["O", 0.8961, 0.7147, 0.7862], ["O", 0.5488, 0.7549, 0.4504], ["Zr", 0.8734, 0.5774, 0.4071], ["Zr", 0.8972, 0.0587, 0.5424], ["O", 0.459, 0.6535, 0.7973], ["O", 0.282, 0.8301, 0.8663], ["O", 0.1664, 0.5204, 0.884], ["Si", 0.2119, 0.6886, 0.4208], ["O", 0.6605, 0.2711, 0.504], ["O", 0.3372, 0.5593, 0.6997], ["O", 0.2746, 0.1372, 0.6211], ["O", 0.9579, 0.2778, 0.3882], ["O", 0.0575, 0.7817, 0.5175], ["O", 0.615, 0.7067, 0.7129], ["O", 0.0452, 0.0324, 0.4849], ["O", 0.1345, 0.5574, 0.7888], ["O", 0.4937, 0.0731, 0.5965], ["O", 0.5001, 0.7821, 0.8894], ["O", 0.8347, 0.5342, 0.5532], ["O", 0.5625, 0.364, 0.2867], ["Zr", 0.0513, 0.8928, 0.7518], ["O", 0.6204, 0.483, 0.7801], ["Zr", 0.763, 0.854, 0.6639], ["O", 0.7441, 0.2956, 0.6506], ["Zr", 0.47, 0.2222, 0.6425], ["O", 0.0713, 0.585, 0.2305], ["Zr", 0.528, 0.0599, 0.5158], ["Zr", 0.0893, 0.1031, 0.6443], ["O", 0.3861, 0.2746, 0.3647], ["O", 0.7526, 0.6746, 0.6233], ["O", 0.4027, 0.8606, 0.7836], ["O", 0.6876, 0.0056, 0.5422], ["Zr", 0.5674, 0.8917, 0.4019], ["Zr", 0.8688, 0.1081, 0.7998], ["H", 0.923, 0.3492, 0.2978], ["H", 0.0368, 0.4472, 0.2549], ["H", 0.1478, 0.6107, 0.2065], ["H", 0.9176, 0.5748, 0.2156], ["H", 0.4941, 0.8478, 0.9126], ["H", 0.5896, 0.839, 0.8685], ["H", 0.9185, 0.6193, 0.9033], ["H", 0.1644, 0.5149, 0.9213]]}, "definitions": "The barrier for holes is the channel's valence edge less the insulator's, and that for electrons is the insulator's conduction edge less the channel's. By our own rule, the glass's valence edge passes over one filled level for every 20 anions, which in oxides usually puts it 0.2 to 0.7 eV under the highest, and with nitrogen can put it further. Its conduction edge passes over up to as many empty levels that are spread over fewer than ten atoms.", "run_times": ["r²SCAN and HSE06 on the channel in our DFT code, 2 runs (3 to 12 atoms): 22 to 28 s each on 16 vCPUs (AMD EPYC, Intel Xeon).", "melt, quench and vibrations of the glass with PET-MAD, 6 runs (105 atoms): 1,976 to 2,163 s each on 4 vCPUs (AMD EPYC).", "r²SCAN relaxation of the glass in our DFT code, 6 runs (105 atoms): 172 to 545 s each on 16 vCPUs (AMD EPYC, Intel Xeon).", "levels of the glass in our DFT code, once with HSE06 and twice with dielectric-dependent PBE0, 6 runs (105 atoms): 219 to 463 s each on 16 vCPUs (AMD EPYC, Intel Xeon).", "melt and quench of the film with PET-MAD, 16 runs (132 atoms): 818 to 2,270 s each on 4 vCPUs (AMD EPYC, Intel Xeon).", "relaxation of the sheet on the film with PET-MAD and D3, 16 runs (168 atoms): 542 to 811 s each on 4 vCPUs (AMD EPYC).", "r²SCAN+rVV10 relaxation of the stack in our DFT code, 16 runs (168 atoms): 67 to 172 s each on 16 vCPUs (AMD EPYC, Intel Xeon)."]}